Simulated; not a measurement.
{"formula": "Ca2Sn3O8", "space_group": "C2/m", "property": "dielectric response", "method": {"name": "r²SCAN perturbation theory, at 0 K", "program": "dft", "known_error": "In our tests against measurements, in r²SCAN, electronic permittivities of main-group and closed-shell compounds were typically 4% too high (65 crystals), and static ones under 20 were 4% off (85, mostly measured at room temperature)."}, "notes": ["The indices and the reflectance, at normal incidence, hold well below the gap and above the vibrations, and the polarisability is by Clausius and Mossotti's relation. A single permittivity is a mean over directions, and the single index and the reflectance follow from the mean electronic permittivity. The principal indices are listed lowest first, and the birefringence is their spread.", "Tensors have x along a and y in the plane of a and b, and a Born tensor is that of the atom at its site's listed position, with a row for each direction of the field. An element's sites are numbered in the structure's order.", "The listed frequencies are harmonic, at Γ and transverse, with each degenerate set given once. Stability away from Γ wasn't calculated.", "The values leave out spin–orbit coupling.", "The remaining notes are on the crystal's structure and ground state.", "The gap in r²SCAN is typically 20 to 30% too narrow, by our tests."], "structure": {"cell": {"a": 11.362, "b": 6.349, "c": 5.335, "beta": 110.6}, "sites": [["Ca", "4i", 0.2803, 0, 0.8453], ["Sn", "2a", 0, 0, 0], ["Sn", "4h", 0, 0.2619, 0.5], ["O", "4i", 0.1013, 0, 0.4136], ["O", "4i", 0.392, 0, 0.5585], ["O", "8j", 0.1089, 0.2206, 0.8972]], "relaxed_in": "r²SCAN", "starting_structure": "a calculated one from the Materials Project"}, "values": {"static_permittivity": 8.99, "electronic_permittivity": 3.44, "ionic_permittivity": 5.55, "refractive_index": 1.86, "principal_refractive_indices": [1.774, 1.887, 1.902], "birefringence": 0.127, "reflectance_below_the_gap": 0.09, "electronic_polarisability_Å3_per_formula_unit": 19.3, "static_permittivity_tensor": [[8.33, 0, -0.15], [0, 9.33, 0], [-0.15, 0, 9.32]], "electronic_permittivity_tensor": [[3.19, 0, -0.13], [0, 3.62, 0], [-0.13, 0, 3.52]], "born_charges_e": [{"site": "Ca", "mean": 2.46, "tensor": [[2.87, 0, 0.19], [0, 2.2, 0], [0.26, 0, 2.31]]}, {"site": "Sn1", "mean": 3.74, "tensor": [[3.27, 0, -0.98], [0, 3.68, 0], [-1.08, 0, 4.28]]}, {"site": "Sn2", "mean": 3.64, "tensor": [[2.55, 0, -0.18], [0, 4.56, 0], [-0.17, 0, 3.81]]}, {"site": "O1", "mean": -2.05, "tensor": [[-1.59, 0, 0.02], [0, -2.18, 0], [0.13, 0, -2.38]]}, {"site": "O2", "mean": -1.95, "tensor": [[-1.95, 0, 0.44], [0, -2.39, 0], [0.33, 0, -1.5]]}, {"site": "O3", "mean": -1.99, "tensor": [[-1.76, -0.27, 0.01], [-0.3, -2.02, 0.08], [0, 0.01, -2.18]]}], "infrared_active_frequencies_cm-1": [140, 156, 201, 216, 227, 269, 307, 307, 352, 388, 390, 467, 483, 521, 535, 544, 580, 599], "permittivity_that_each_adds": [0.02, 0.0, 0.22, 0.12, 1.04, 0.2, 0.49, 0.48, 0.35, 0.42, 0.94, 0.27, 0.56, 0.07, 0.2, 0.11, 0.01, 0.05], "other_optical_frequencies_cm-1": [121, 172, 193, 207, 235, 238, 284, 300, 351, 369, 444, 451, 473, 500, 554, 556, 616, 629], "highest_polar_longitudinal_frequency_cm-1": 661}, "ground_state": {"method": "r²SCAN", "program": "dft", "energy_above_hull_meV_per_atom": 17, "magnetic_order": "none"}, "notes_on_the_results": {"notes": ["Of the 5.55 that the ions add to the mean permittivity, 1.04 comes from the vibration at 227 cm⁻¹ (kinetic energy 58% Ca and 35% O), 0.94 from that at 390 cm⁻¹ (87% O and 13% Sn) and 0.56 from that at 483 cm⁻¹ (78% O and 21% Sn). The lowest vibration that adds 0.1 or more is at 201 cm⁻¹ (81% Ca and 16% Sn), and adds 0.22. The polar vibrations' mean frequency, weighted by what each adds and taken over inverse squares, is 308 cm⁻¹.", "The lowest optical vibration's kinetic energy is 81% Sn and 10% Ca, and the highest one's 98% O.", "The structure's symmetry forbids piezoelectricity."]}, "run_times": {"this_property": ["r²SCAN DFPT Γ-point phonons, permittivity and Born charges with their ground state (13 atoms, 60 k-points, further k-points of its own for the field's response): 19 s on 16 vCPUs (AMD EPYC)."]}}